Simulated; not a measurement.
{"formula": "C6H10O6", "space_group": "C2", "property": "relaxed structure and formation energy", "method": {"name": "r²SCAN+rVV10", "program": "dft", "known_error": "On molecular and organic crystals with hydrogen in our tests, none with a Hubbard U, it put 14 formation energies 0.1 eV per atom below their measured enthalpies, and made volumes 5% too small, on average. Its competing phases and elements may have used any of our builds. Put on one zero, their energies agreed within 0.13 meV per atom in nine of ten, but about one magnetic run in fifty ended in another state."}, "notes": ["The hull is built from a list of measured and predicted phases of these elements, in the same method. Most of those were relaxed by a learned potential and then loosely by DFT, which in a few left the potential's cell as it was.", "The formation energy leaves out zero-point energy, which matters with so much hydrogen.", "The cohesive energy is relative to free atoms, and not to free molecules.", "An organic compound can lie far above the hull and still keep, since its bonds change only over high barriers.", "A label such as C1 counts that element's sites, in the structure's order.", "The formation energy is relative to graphite, H₂ molecules and O₂ molecules.", "Our list of phases has no other structure of this formula, so none was compared.", "In a crystal of molecules, the gap in r²SCAN+rVV10 was typically 35 to 45% narrower than by G₀W₀ in our tests."], "values": {"formation_energy_eV_per_atom": -0.606, "energy_above_hull_meV_per_atom": 216, "cohesive_energy_eV_per_atom": 4.55, "band_gap_eV": 4.73, "gap_is_direct": true, "least_direct_gap_eV": 4.73, "density_g_per_cm3": 1.56, "volume_Å3_per_atom": 8.59, "magnetic_order": "none", "dimensions_of_bonding": 0, "is_polar": true, "nearest_neighbours_Å": {"H–O": 1.01, "C–H": 1.09, "C–O": 1.23}, "neighbours": {"C1": "1 H at 1.10 Å, 1 O at 1.40 Å and 2 C at 1.52 and 1.53 Å", "C2": "3 H at 1.09 Å and 1 O at 1.42 Å", "C3": "2 O at 1.23 and 1.31 Å (126° apart) and 1 C at 1.52 Å", "H1, H2, H3 and H5": "1 C at 1.09 to 1.10 Å", "H4": "1 O at 1.01 Å, facing 1 O at 1.58 Å (O–H···O 171°)", "O1": "2 C at 1.40 and 1.42 Å (113° apart)", "O2": "1 H at 1.01 Å and 1 C at 1.31 Å", "O3": "1 C at 1.23 Å"}, "lowest_mixture_of_other_formulas": [{"formula": "H2O", "space_group": "R-3", "share_of_atoms": 0.682, "formation_energy_eV_per_atom": -1.067, "structure_is_from": "the Materials Project"}, {"formula": "C", "share_of_atoms": 0.25}, {"formula": "CO2", "space_group": "Pa-3", "share_of_atoms": 0.068, "formation_energy_eV_per_atom": -1.384, "structure_is_from": "the Materials Project"}], "energy_above_that_mixture_meV_per_atom": 216}, "measured": ["Measured at 296 K: a = 14.977 Å, b = 4.339 Å, c = 7.086 Å and β = 118.09° (Gerkin, Acta Crystallographica C, 1999; COD 2008148). The relaxed volume is 6.9% smaller. In the measured cell, the relaxed fractional coordinates put every atom but H within 0.13 Å of its measured place, and every H within 0.28 Å. A measured place of H is often rough, above all where it was found with X-rays, which hardly see H and put it too near the atom that it is bonded to.", "Measured: volume 9.23 Å³/atom (296 K, diffraction)."], "structure": {"cell": {"a": 14.777, "b": 4.208, "c": 6.864, "beta": 117.64}, "sites": [["C", "4c", 0.0498, 0, 0.1073], ["C", "4c", 0.1122, 0.8133, 0.4695], ["C", "4c", 0.14, 0.9867, 0.0582], ["H", "4c", 0.0546, 0.2314, 0.186], ["H", "4c", 0.0871, 1.033, 0.5152], ["H", "4c", 0.1023, 0.6161, 0.5607], ["H", "4c", 0.1976, 0.2252, 0.8989], ["H", "4c", 0.1929, 0.8342, 0.5101], ["O", "4c", 0.0501, 0.7488, 0.242], ["O", "4c", 0.1328, 0.1988, 0.9125], ["O", "4c", 0.2115, 0.8026, 0.1529]], "relaxed_in": "r²SCAN+rVV10", "before_relaxation": {"source": "a measured one from the Crystallography Open Database", "space_group": "C2", "cell": {"a": 14.977, "b": 4.339, "c": 7.086, "beta": 118.09}, "sites": [["C", "4c", 0.0501, 0, 0.1035], ["C", "4c", 0.1137, 0.8039, 0.4548], ["C", "4c", 0.1388, 0.9879, 0.0542], ["H", "4c", 0.056, 0.2058, 0.176], ["H", "4c", 0.089, 0.9848, 0.4989], ["H", "4c", 0.1112, 0.623, 0.5349], ["H", "4c", 0.183, 0.2168, 0.901], ["H", "4c", 0.1837, 0.8396, 0.484], ["O", "4c", 0.0518, 0.7521, 0.2323], ["O", "4c", 0.1294, 0.194, 0.9099], ["O", "4c", 0.2094, 0.8151, 0.1433]]}}, "notes_on_the_results": {"notes": ["DFT reaches this structure both by itself and after a learned potential has taken the relaxation's first steps. No distortion of lower symmetry was looked for, except any that an order of spins or orbitals brings, so the crystal may be unstable against one.", "Its volume ends 7% smaller than in the measured structure from which it began. The calculation leaves out thermal and zero-point expansion.", "The strongest bonds, judged by their lengths, form separate C₆H₁₀O₆ groups, and the shortest contact between those is H–O at 1.58 Å. Between atoms other than H it is O–O at 2.58 Å.", "No moments survive from a start with parallel spins.", "The band gap is direct, at the zone-boundary point k = (0.5, 0.5, −0.5). The conduction bands are as low at a point near k = (1, 0.45, −0.5), to within 0.01 eV. Here k is in the reciprocal axes of the conventional cell."]}, "run_times": {"relaxation_and_ground_state": ["The learned potential PET-MAD, first guess at the structure, which DFT may not use (22 atoms): 15 s on 4 vCPUs (AMD EPYC).", "r²SCAN+rVV10 single point, 2 runs (22 atoms, 48 k-points, spin-polarised): 7 s each on 16 vCPUs (AMD EPYC).", "r²SCAN+rVV10 relaxation, 4 runs (22 atoms): from 10 s (36 k-points, 9 steps) to 17 s (48 k-points, 15 steps) on 16 vCPUs (AMD EPYC), summing to 50 s.", "r²SCAN+rVV10 single point with band energies, 2 runs (22 atoms, 48 k-points): 8 s (bands at 45 k-points) and 10 s (bands at 104 k-points) on 16 vCPUs (AMD EPYC).", "Together these used 23 vCPU-minutes."]}}